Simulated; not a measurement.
{"material": "amorphous Ge₃₀Si₃₀Se₄₀", "nominal_atomic_percent": {"Ge": 30.0, "Se": 40.0, "Si": 30.0}, "how_its_cells_were_made": "A learned potential (a NEP) cooled 6 melts of about 100 atoms (starting temperature 1200 K) at 0.7 K/ps, under 0.3 GPa, and another, PET-MAD, annealed them. VASP, in r²SCAN+rVV10 without spin, then relaxed each glass's atoms and volume at 0 K. The melts were cooled under a load, which was chosen to bring six trial glasses near their measured densities. So fast a quench leaves more disorder than a real glass has, and the composition may really crystallise or unmix.", "cell": "Number 5 of 6. One cell's values scatter about the glass's.", "atoms_in_the_cell": {"Ge": 30, "Se": 40, "Si": 30}, "structure": {"method": "A learned potential's quench, last relaxed in r²SCAN+rVV10 by our DFT code.", "cubic_cell_side_angstrom": 13.68, "positions_angstrom": {"Ge": [[10.77, 5.55, 4.73], [7.69, 3.4, 4.09], [12.69, 11.84, 6.12], [5.64, 9.84, 8.1], [10.07, 3.57, 1.06], [13.03, 6.25, 2.17], [0.35, 0.37, 6.12], [6.6, 3.24, 8.75], [8.19, 1.61, 5.67], [12.48, 9.24, 0.6], [11.4, 1.87, 4.4], [6.37, 2.15, 2.21], [4.95, 8.26, 6.29], [7.92, 4.83, 7.27], [0.23, 8.92, 9.5], [1.55, 2.06, 2.14], [7.09, 9.06, 10.02], [12.79, 9.12, 6.06], [5.02, 4.76, 10.31], [2.57, 9.37, 10.5], [12.31, 4.5, 0.66], [10.43, 4.92, 7.08], [8.37, 4.7, 13.11], [13.43, 2.04, 7.96], [10.96, 8.07, 4.65], [8.17, 2.12, 10.27], [0.13, 12.82, 0.35], [1.18, 3.35, 11.62], [2.06, 13.34, 9.98], [10.54, 2.64, 10.39]], "Se": [[7.02, 5.45, 5.17], [1.0, 3.99, 7.4], [2.88, 4.8, 4.42], [6.08, 11.67, 11.84], [10.21, 4.94, 11.27], [10.59, 12.68, 7.0], [4.95, 4.17, 1.55], [0.15, 5.41, 10.76], [8.79, 0.0, 13.45], [1.22, 8.77, 4.5], [9.35, 7.22, 1.37], [0.14, 11.34, 8.41], [0.89, 11.77, 12.0], [2.1, 12.16, 3.52], [8.91, 8.84, 5.6], [4.64, 1.42, 3.9], [4.21, 7.58, 10.43], [8.19, 13.59, 3.9], [2.62, 13.51, 6.76], [7.1, 2.73, 12.31], [6.64, 11.63, 6.76], [4.03, 0.96, 10.59], [8.52, 13.51, 9.61], [9.21, 10.05, 12.44], [6.15, 1.4, 7.11], [6.28, 8.14, 13.65], [11.36, 12.46, 10.93], [11.34, 6.97, 8.03], [3.4, 3.92, 12.02], [11.18, 11.7, 3.05], [11.96, 8.08, 12.19], [4.0, 13.5, 0.43], [1.48, 6.82, 1.17], [1.57, 7.7, 7.66], [7.5, 10.62, 2.17], [4.06, 4.87, 8.04], [9.36, 9.95, 9.1], [13.25, 5.71, 4.58], [7.8, 6.78, 8.76], [4.21, 9.03, 2.9]], "Si": [[12.54, 1.1, 13.54], [11.19, 2.85, 8.07], [2.05, 13.44, 1.62], [10.26, 12.04, 12.94], [0.29, 2.88, 0.22], [3.77, 10.96, 9.15], [2.43, 10.2, 12.74], [0.15, 1.88, 4.2], [5.52, 9.91, 1.24], [10.03, 3.67, 3.45], [10.41, 1.25, 6.55], [5.01, 12.7, 10.04], [0.95, 3.87, 5.15], [9.37, 8.17, 7.78], [12.23, 5.79, 12.31], [11.32, 7.98, 2.28], [3.55, 3.16, 2.96], [2.26, 11.35, 7.46], [2.14, 10.01, 2.76], [1.19, 9.08, 0.81], [12.08, 0.97, 11.29], [10.42, 1.17, 0.93], [4.4, 11.35, 13.41], [2.7, 9.29, 6.3], [10.32, 0.2, 3.07], [8.25, 9.11, 0.62], [11.89, 11.53, 0.86], [6.63, 13.15, 8.4], [0.43, 1.48, 10.21], [3.88, 7.1, 8.15]]}}, "density": {"method": "The volume that VASP's r²SCAN+rVV10 gave after the learned potential's quench.", "known_error": "It was about 4% under the measured density in 32 chalcogenide glasses and films.", "g_per_cm3": 4.01}, "thermal_conductivity": {"method": "Calculated by the harmonic theory of Allen and Feldman, in r²SCAN+rVV10 without spin, by our plane-wave PAW DFT code. That relaxed the cell's atoms again at its volume, to 0.003 eV/Å, and found its force constants by perturbation theory, at 300 eV and Γ. They were interpolated to 4×4×4 wavevectors, with the long-ranged forces of the Born charges. A mode's diffusivity sums its couplings to the others by the heat flux, and we gave that sum's delta function a Gaussian's standard deviation of 0.55 meV, which is four spacings of the lower half of the modes. The modes have Bose–Einstein statistics, and the structure is frozen at every temperature. Anharmonicity, the long free paths of sound waves, any electrons' heat and a film's interfaces are left out.", "known_error": "It usually reads low, and it failed its check on changes. For about 35 chalcogenide glasses and films at room temperature, it gave a median of about 0.75 of the measured value, and 0.6 to 1.15 for eight in ten. Most bulk selenides read about 0.7, as did Ge₂Sb₂Te₅, the best-measured film, while one laboratory's films and two Te-rich glasses mostly read high. It followed the changes among bulk Ge–Ga–Se glasses, but among like tellurides it did worse than assuming none. Other temperatures are unchecked, and many such glasses soften or crystallise below 600 K.", "at_300_k_w_per_m_k": 0.207, "along_x_y_and_z_at_300_k_w_per_m_k": [0.21, 0.201, 0.211], "by_temperature_w_per_m_k": {"100 K": 0.175, "150 K": 0.192, "200 K": 0.2, "250 K": 0.205, "300 K": 0.207, "400 K": 0.21, "500 K": 0.212, "600 K": 0.212}}, "dielectric_response": {"method": "Perturbation theory in r²SCAN+rVV10 by our DFT code, on one shifted k-point, with the ions' part from the harmonic modes at Γ. One soft mode can dominate that part in a cell.", "known_error": "These weren't checked against measurements, and defect levels in a quenched cell's gap can inflate them. In 99 chalcogenide cells the electronic constant was a median 6% above that of a method in VASP, and the static one 9%. In this cell, the program warned that the k-points may be too few for this response.", "electronic_dielectric_constant": 10.3, "static_dielectric_constant": 14.0, "mean_born_charges_e": {"Ge": 1.05, "Se": -1.64, "Si": 1.13}}, "run_times": ["r²SCAN+rVV10 relaxation, perturbation theory with a field and Allen–Feldman sums in our DFT code (100 atoms): 791 s on 16 vCPUs (AMD EPYC)."]}